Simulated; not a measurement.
{"formula": "Bi2PtIrO8", "space_group": "P2/m", "property": "Bader charges", "method": {"name": "r²SCAN, with Bader's analysis of the density", "program": "our DFT code", "known_error": "In our tests on over 100 crystals, our DFT code's and VASP's mean charges of an element differed by 0.01 e in the median, and by about 0.3 e at most, in perchlorates, where our DFT code's match a calculation with all the electrons."}, "notes": ["Sites are numbered by element in the order of the structure's list, and are given only where an element's atoms differ by 0.05 e or more.", "A Bader charge is not an oxidation state: in a salt it's usually smaller, and in an alloy it also counts how the atoms share the space.", "Our own script averages the atoms' charges, and gives any maximum of the density on a bond between two like atoms of a non-metal or metalloid to those atoms.", "Electrons between the atoms, as in an electride, count as an atom's unless the density has a maximum there.", "The values leave out spin–orbit coupling.", "The remaining notes are on the crystal's structure and ground state.", "Without a U, r²SCAN can turn an insulating oxide or halide with moments into a metal.", "The magnetic orders were compared without spin–orbit coupling, which is strong on Ir, and can change which is lowest.", "r²SCAN can give a metal moments that are too large, or that the real one lacks, and can choose the wrong order."], "structure": {"cell": {"a": 4.864, "b": 6.625, "c": 4.934, "beta": 90.96}, "sites": [["Bi", "2i", 0, 0.2484, 0], ["Pt", "1g", 0.5, 0, 0.5], ["Ir", "1h", 0.5, 0.5, 0.5], ["O", "2m", 0.226, 0, 0.1956], ["O", "2n", 0.2472, 0.5, 0.2047], ["O", "4o", 0.3125, 0.2533, 0.6527]], "relaxed_in": "r²SCAN", "starting_structure": "a calculated one from the Alexandria database"}, "values": {"mean_charges_e": {"Bi": 2.17, "Pt": 1.65, "Ir": 2.02, "O": -1.0}, "charges_of_unlike_sites_e": {"O1": -1.06, "O2": -1.02, "O3": -0.96}, "mean_basin_volumes_Å3": {"Bi": 15.8, "Pt": 13.6, "Ir": 12.4, "O": 12.7}}, "ground_state": {"method": "r²SCAN", "program": "our DFT code", "energy_above_hull_meV_per_atom": 124, "magnetic_order": "antiferromagnetic"}, "run_times": {"this_property": ["Our DFT code, r²SCAN single point with Bader charges (24 atoms, 288 k-points, spin-polarised): 58 s on 16 vCPUs (AMD EPYC)."]}}